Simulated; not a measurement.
{"formula": "CuMgCoO4", "space_group": "Imma", "property": "magnetic ground state among collinear orders", "method": {"name": "r²SCAN+U (U = 2.3 eV on Co)", "program": "dft", "known_error": "On oxides and halides with a U in our tests, it told rightly whether a magnet has a net moment or is an antiferromagnet in 158 of 184, missed measured ordered moments by 0.3 μB on average, and gave an order to 10 of 11 that really have none. Its competing phases and elements may have used one too. Put on one zero, their energies agreed within 0.13 meV per atom in nine of ten, but about one magnetic run in fifty ended in another state."}, "notes": ["The moments are spins alone, and a site's is that within a sphere whose radius is about 0.4 of its atom's shortest bond.", "A label such as O1 counts that element's sites, in the structure's order.", "r²SCAN binds monovalent Cu in oxides too weakly against divalent Cu and the metal, by about 0.1 eV for each Cu atom in our test against measurement. So it makes Cu₂O unstable against CuO and Cu, though the real one is stable."], "caution": "Some of these results are doubtful; see the notes after them.", "values": {"magnetic_order": "antiferromagnetic", "kind_of_order_is_decided_in_this_method": true, "net_moment_μB_per_formula_unit": 0.0, "site_moments_μB": {"Cu": [1.02, -1.02], "O1": [0.14, -0.14], "O2": [0.28, -0.28]}, "list_of_orders": [{"order": "the ground state's order (spins opposed in none of the Cu–Cu pairs at 2.90 Å, all at 5.02 Å, none at 5.76 Å and 4/5 at 5.80 Å)", "energy_meV_per_magnetic_atom": -29}, {"order": "spins opposed in none of the Cu–Cu pairs at 2.90 Å, half at 5.02 Å, all at 5.76 Å and 2/5 at 5.80 Å", "energy_meV_per_magnetic_atom": -19.0}, {"order": "spins opposed in half of the Cu–Cu pairs at 2.90 Å, half at 5.02 Å, all at 5.76 Å and 3/5 at 5.80 Å", "energy_meV_per_magnetic_atom": -11.0}, {"order": "spins opposed in half of the Cu–Cu pairs at 2.90 Å, half at 5.02 Å, none at 5.76 Å and 3/5 at 5.80 Å", "energy_meV_per_magnetic_atom": -6.5}, {"order": "parallel spins", "energy_meV_per_magnetic_atom": 0}, {"order": "spins opposed in all of the Cu–Cu pairs at 2.90 Å, none at 5.02 Å, none at 5.76 Å and 4/5 at 5.80 Å", "energy_meV_per_magnetic_atom": 7.9}]}, "structure": {"cell": {"a": 5.76, "b": 5.805, "c": 8.208}, "sites": [["Cu", "4a", 0, 0, 0], ["Mg", "4e", 0, 0.25, 0.6238], ["Co", "4c", 0.25, 0.25, 0.25], ["O", "8h", 0, 0.0302, 0.2419], ["O", "8i", 0.2303, 0.25, 0.0181]], "relaxed_in": "r²SCAN+U (U = 2.3 eV on Co)", "starting_structure": "a calculated one from the Alexandria database"}, "ground_state": {"method": "r²SCAN+U", "program": "dft", "energy_above_hull_meV_per_atom": 8}, "notes_on_the_results": {"notes": ["By their coarse meshes of k-points, the list's energies can be several meV off.", "Spins are parallel out to 2.90 Å, and opposed in all of the Cu–Cu pairs at 5.01 Å and in none at 5.76 Å. The spins form alternating (001) layers, 4.1 Å apart.", "This is the lowest state found from 14 collinear starts. The list's distances and energies, per Cu, are from rougher runs with fewer k-points, on the structure relaxed from parallel spins. With the two compared states relaxed and with the full k-points, this state lies 30 meV per Cu below parallel spins. The list leaves out further states, from +20 up.", "A run that starts from free atoms' orbitals, with high parallel spins, ends instead in a metal with moments of 1.7 μB. That lies 108 meV per atom above the lowest state that a search of the orbitals finds, with both on a starting guess that a learned potential had relaxed and DFT hadn't.", "The crystal has moments on Cu, which has no U, and in our tests on such compounds the gap in r²SCAN+U was typically a third of HSE06's."]}}